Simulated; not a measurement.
{"material": "amorphous As₁₄Ge₁₁Se₄₈Te₂₇", "family": "selector and phase-change alloys", "design": {"base": "Se", "second": "Ge", "second_percent": 11, "third": "As", "third_percent": 14, "fourth": "Te", "fourth_percent": 27}, "nominal_atomic_percent": {"As": 14.0, "Ge": 11.0, "Se": 48.0, "Te": 27.0}, "method": "One cell of this glass, which learned potentials quenched from the melt and DFT then relaxed. One cell's values scatter about the glass's. The melts were cooled under a load, which was chosen to bring six trial glasses near their measured densities. So fast a quench leaves more disorder than a real glass has, and the composition may really crystallise or unmix. The cells were relaxed in r²SCAN+rVV10 at one k-point, without spin, first by VASP and then more tightly by our DFT code, which moved this cell's atoms by up to 0.08 Å. The density, the neighbours, the spectrum and HSE06's levels are our DFT code's, of the cells as it left them. The moduli, the formation energy and any dielectric constant are VASP's, of the cells as VASP had left them. A cell counts as relaxed if no force is over 0.15 eV/Å. A learned potential proposes how the ions follow a strain or a field, and directions in which it slides are pinned. That can leave one cell's modulus a fifth too high. The moduli are Voigt's averages, an upper bound. Neighbours are counted within 0.4 Å of the sum of their covalent radii but not across four-membered rings, and their means are over the atoms. The mean bond length averages each kind of bond's median. The formation energy is from the elements' crystals and molecules, whose runs had their own cutoff and k-meshes, with no correction. The electrons' responses are plain r²SCAN's. The spectrum is our DFT code's, of independent electrons on a 2×2×2 mesh, with the empty bands raised by HSE06's shift. Tauc's line is fitted where α is 100,000 to 400,000 per cm. The index is at 1550 nm, from that spectrum alone. The index leaves out the defects' absorption, below the Tauc gap or under 0.25 eV in r²SCAN. From that cut up to the foot of the range of Tauc's fit, or to 0.2 eV above the cut if that is higher, ε₂ is capped by a curve of Tauc's form, (1 − cut/E)², which is scaled to meet the spectrum there, so that ε₂ falls to zero with no step. That shape is a choice. The cut, and the share of ε₂ that the cap keeps, are the whole glass's. A nearly gapless cell's index can be a fifth from the others'. In plain r²SCAN this cell's gap is 0.30 eV at Γ, but 0.20 eV on the spectrum's mesh, so a gap at Γ overstates its band gap.", "check_against_measurements": {"summary": "Against measurements on chalcogenide films and glasses, this method's mean error, and its root-mean-square error in a change, were: density 3% low and 4% (32 cases, and 1 with no value); Young's modulus 14% low and 20% (32 cases); index 7% high and 11% (18 cases); dielectric constant κ 4% high and 24% (8 cases, and 2 with no value); Tauc gap 22% low and 29% (27 cases). Over amorphous materials of all sorts, they were 1% high and 2% for 50 bond lengths, and 1% high and 13% for 53 coordination numbers. Between like materials the Tauc gap did no better than predicting no change. There were too few cases to judge dielectric constant κ. No formation energy or thermal conductivity was compared. The check didn't have the cap on the spectrum, or our DFT code's relaxation, spectra and levels, so the errors with those are untested.", "properties": {"density": {"bar": "met", "least_change_taken_as_resolved": "10%"}, "Young's modulus": {"bar": "missed, with an error in a change of 20%, against a bar of 13% and 44% for predicting no change", "least_change_taken_as_resolved": "22%"}, "refractive index": {"bar": "missed, with an error in a change of 11%, against a bar of 3.5% and 22% for predicting no change", "least_change_taken_as_resolved": "13%"}, "mean bond length": {"bar": "missed, with an error in a change of 2.7% among films, against a bar of 2% and 22% for predicting no change", "least_change_taken_as_resolved": "4%"}, "mean coordination number": {"bar": "missed, with an error in a change of 13% (15% among films), against a bar of 10% and 69% for predicting no change", "least_change_taken_as_resolved": "17%"}}, "failed": {"Tauc gap, between like materials": "an error in a change of 29%, against a bar of 9% and 24% for predicting no change"}}, "atoms_in_the_cell": {"As": 14, "Ge": 11, "Se": 48, "Te": 27}, "density_g_per_cm3": 4.716, "youngs_modulus_gpa": null, "mean_coordination": 2.38, "mean_bond_length_angstrom": 2.488, "formation_energy_ev_per_atom": -0.035, "refractive_index": 3.001, "tauc_gap_ev": 1.332, "bulk_modulus_gpa": null, "shear_modulus_gpa": null, "hse06_gap_between_levels_at_gamma_ev": 0.494, "failures": ["It gave no response to a field. As VASP had left it, its gap in r²SCAN is under 0.25 eV, which is too narrow for a finite field."], "structure_from_the_learned_potential": {"cubic_cell_side_angstrom": 14.684, "positions_angstrom": {"As": [[5.298, 1.714, 8.786], [5.163, 4.335, 13.392], [2.524, 3.504, 8.516], [4.17, 10.866, 9.501], [5.549, 13.193, 7.217], [13.982, 7.601, 2.614], [14.16, 5.939, 12.17], [10.703, 0.944, 4.589], [13.588, 7.808, 13.744], [12.568, 1.375, 9.561], [12.107, 8.627, 7.281], [8.046, 13.86, 10.43], [13.057, 10.656, 4.484], [11.119, 7.912, 11.257]], "Ge": [[2.389, 2.883, 12.282], [8.038, 10.432, 2.519], [12.77, 13.861, 2.839], [7.883, 6.3, 14.515], [9.957, 0.52, 11.375], [2.087, 10.331, 12.036], [5.889, 1.302, 5.3], [10.513, 11.82, 9.135], [2.127, 11.834, 14.581], [10.319, 8.854, 0.2], [5.728, 1.135, 12.469]], "Se": [[8.466, 4.956, 12.632], [7.177, 0.567, 3.46], [1.663, 13.89, 0.934], [2.632, 8.053, 12.53], [12.697, 1.525, 3.357], [11.653, 6.874, 0.167], [8.252, 8.525, 13.769], [0.618, 7.166, 0.67], [3.72, 11.875, 12.805], [10.288, 2.328, 9.865], [14.135, 9.663, 6.407], [4.921, 8.543, 9.349], [9.871, 13.807, 8.099], [4.245, 14.294, 5.491], [13.331, 13.4, 0.654], [4.971, 3.481, 5.051], [5.547, 6.089, 0.28], [2.876, 4.19, 14.21], [14.177, 12.816, 4.493], [14.547, 6.46, 7.946], [10.932, 7.75, 5.23], [7.88, 9.739, 6.427], [6.749, 2.319, 10.643], [12.241, 14.442, 11.324], [14.097, 4.158, 13.808], [10.498, 13.477, 3.438], [3.923, 11.359, 7.171], [3.037, 10.164, 1.343], [1.774, 10.706, 9.728], [10.738, 10.635, 7.061], [9.097, 5.726, 1.734], [0.909, 0.933, 9.455], [7.172, 1.241, 7.313], [0.26, 10.95, 13.408], [11.26, 10.544, 13.517], [3.39, 0.725, 12.192], [12.025, 5.715, 11.017], [6.124, 2.368, 14.453], [8.663, 11.508, 10.621], [6.447, 8.634, 2.308], [4.55, 14.156, 9.213], [6.751, 13.695, 12.554], [14.604, 9.897, 2.793], [1.977, 7.292, 8.582], [12.555, 11.685, 10.408], [3.203, 4.401, 10.65], [0.038, 2.368, 12.444], [10.22, 9.487, 2.485]], "Te": [[7.561, 11.642, 4.83], [5.985, 7.903, 6.141], [0.573, 3.093, 5.784], [4.296, 11.79, 2.882], [7.646, 12.103, 0.591], [13.166, 9.177, 10.105], [4.241, 14.054, 1.301], [0.911, 6.329, 4.356], [3.392, 6.823, 3.307], [3.721, 9.012, 5.002], [8.67, 4.654, 6.433], [8.17, 5.472, 9.019], [14.607, 4.025, 8.824], [3.362, 5.645, 7.224], [12.199, 5.658, 4.729], [5.08, 8.072, 11.849], [12.434, 14.517, 7.363], [9.208, 7.983, 9.344], [1.435, 1.883, 3.357], [0.624, 0.495, 7.022], [9.57, 1.192, 13.902], [3.762, 3.247, 2.792], [8.904, 2.411, 3.167], [7.462, 6.766, 3.657], [10.482, 3.716, 13.622], [11.262, 3.791, 6.633], [10.473, 12.549, 0.192]]}}, "structure_relaxed_by_dft": {"cubic_cell_side_angstrom": 14.733, "positions_angstrom": {"As": [[5.26, 1.62, 8.78], [5.27, 4.261, 13.461], [2.602, 3.62, 8.5], [4.522, 10.727, 9.921], [5.539, 13.025, 7.394], [13.956, 7.607, 2.604], [14.341, 6.034, 11.983], [10.364, 1.173, 4.365], [13.69, 7.756, 13.743], [12.402, 1.673, 9.417], [12.225, 8.767, 7.178], [8.091, 13.828, 10.398], [12.879, 10.913, 4.236], [11.35, 7.962, 11.251]], "Ge": [[2.465, 2.843, 12.233], [8.204, 10.179, 2.517], [12.717, 14.257, 2.734], [8.096, 5.919, 14.72], [9.953, 0.48, 11.36], [2.247, 10.298, 12.654], [5.808, 0.934, 5.264], [10.687, 11.937, 9.164], [1.84, 12.105, 0.356], [10.413, 8.626, 0.115], [5.716, 0.965, 12.372]], "Se": [[8.744, 4.72, 12.774], [7.203, 0.272, 3.478], [1.225, 14.35, 0.857], [2.756, 7.989, 13.041], [12.483, 1.817, 3.386], [11.809, 6.691, 0.067], [8.304, 8.161, 13.897], [0.554, 7.022, 0.715], [3.805, 11.706, 13.772], [10.059, 2.314, 9.837], [14.104, 9.751, 5.947], [5.072, 8.374, 9.729], [9.874, 13.834, 8.038], [4.216, 13.943, 5.579], [13.457, 14.117, 0.497], [4.705, 3.027, 4.96], [5.815, 5.549, 0.65], [2.967, 4.091, 14.211], [14.098, 13.023, 4.267], [0.016, 6.681, 7.933], [10.758, 7.758, 5.465], [7.982, 9.706, 6.542], [6.735, 2.214, 10.617], [12.303, 14.724, 11.149], [14.301, 4.264, 13.618], [10.433, 13.738, 3.12], [4.014, 11.14, 7.589], [2.308, 11.109, 2.521], [2.141, 10.743, 10.333], [10.895, 10.789, 7.093], [9.382, 5.513, 1.916], [0.733, 1.197, 9.179], [7.097, 1.124, 7.255], [0.236, 11.016, 13.716], [11.194, 10.371, 13.444], [3.363, 0.651, 12.08], [12.179, 5.744, 10.894], [6.174, 2.203, 14.337], [8.814, 11.513, 10.616], [6.58, 8.434, 2.286], [4.425, 14.126, 9.226], [6.717, 13.567, 12.467], [14.115, 10.019, 2.32], [2.119, 7.419, 8.717], [12.701, 11.821, 10.482], [3.325, 4.403, 10.661], [0.119, 2.391, 12.325], [10.352, 9.2, 2.411]], "Te": [[7.778, 11.467, 4.749], [6.127, 7.877, 6.262], [0.557, 3.48, 5.689], [4.601, 12.257, 2.556], [7.787, 11.861, 0.573], [13.362, 9.339, 10.14], [4.166, 14.556, 1.228], [1.021, 6.71, 4.334], [3.428, 7.203, 3.121], [3.981, 9.106, 5.064], [8.553, 4.743, 6.704], [8.352, 5.667, 9.289], [0.011, 4.176, 8.751], [3.488, 5.797, 7.301], [12.13, 5.776, 4.789], [5.161, 8.226, 12.271], [12.279, 0.06, 7.246], [9.487, 8.137, 9.34], [0.999, 2.481, 3.083], [0.444, 0.803, 6.716], [9.636, 0.972, 13.916], [3.719, 2.841, 2.622], [8.479, 2.44, 2.876], [7.614, 6.634, 3.727], [10.731, 3.406, 13.676], [11.082, 3.75, 6.509], [10.5, 12.298, 0.232]]}}, "structure_as_vasp_had_left_it": {"cubic_cell_side_angstrom": 14.735, "positions_angstrom": {"As": [[5.258, 1.641, 8.75], [5.256, 4.256, 13.475], [2.593, 3.613, 8.539], [4.528, 10.742, 9.918], [5.525, 13.036, 7.386], [13.965, 7.61, 2.607], [14.335, 6.031, 11.99], [10.387, 1.171, 4.364], [13.694, 7.766, 13.745], [12.396, 1.681, 9.398], [12.244, 8.765, 7.189], [8.087, 13.836, 10.372], [12.903, 10.911, 4.26], [11.349, 7.982, 11.258]], "Ge": [[2.445, 2.834, 12.263], [8.201, 10.197, 2.518], [12.724, 14.236, 2.72], [8.088, 5.934, 14.716], [9.945, 0.489, 11.342], [2.261, 10.282, 12.657], [5.806, 0.93, 5.24], [10.691, 11.946, 9.148], [1.868, 12.085, 0.362], [10.415, 8.649, 0.12], [5.705, 0.966, 12.358]], "Se": [[8.712, 4.734, 12.76], [7.195, 0.271, 3.443], [1.282, 14.333, 0.875], [2.766, 7.967, 13.022], [12.483, 1.81, 3.329], [11.809, 6.708, 0.074], [8.304, 8.181, 13.9], [0.56, 7.03, 0.715], [3.834, 11.675, 13.78], [10.044, 2.319, 9.814], [14.134, 9.758, 5.976], [5.083, 8.387, 9.717], [9.88, 13.838, 8.009], [4.217, 13.927, 5.542], [13.463, 14.053, 0.495], [4.702, 3.027, 4.979], [5.808, 5.554, 0.656], [2.955, 4.079, 14.245], [14.106, 13.031, 4.287], [0.027, 6.686, 7.949], [10.783, 7.76, 5.459], [7.992, 9.705, 6.539], [6.721, 2.224, 10.603], [12.297, 14.734, 11.133], [14.281, 4.268, 13.637], [10.437, 13.724, 3.133], [3.996, 11.15, 7.589], [2.331, 11.097, 2.531], [2.147, 10.749, 10.338], [10.905, 10.783, 7.081], [9.384, 5.523, 1.905], [0.698, 1.199, 9.223], [7.1, 1.106, 7.235], [0.253, 11.009, 13.726], [11.203, 10.394, 13.45], [3.351, 0.645, 12.071], [12.166, 5.758, 10.9], [6.169, 2.192, 14.334], [8.815, 11.52, 10.599], [6.577, 8.446, 2.289], [4.387, 14.16, 9.193], [6.707, 13.566, 12.439], [14.149, 10.024, 2.343], [2.134, 7.417, 8.729], [12.706, 11.841, 10.471], [3.295, 4.413, 10.701], [0.097, 2.381, 12.362], [10.355, 9.224, 2.42]], "Te": [[7.769, 11.478, 4.761], [6.132, 7.872, 6.268], [0.531, 3.468, 5.717], [4.629, 12.246, 2.547], [7.782, 11.87, 0.565], [13.369, 9.354, 10.14], [4.149, 14.568, 1.249], [1.018, 6.684, 4.34], [3.43, 7.189, 3.133], [3.972, 9.098, 5.082], [8.558, 4.743, 6.692], [8.356, 5.668, 9.282], [14.733, 4.181, 8.773], [3.5, 5.776, 7.326], [12.146, 5.773, 4.776], [5.176, 8.224, 12.26], [12.304, 0.047, 7.231], [9.479, 8.147, 9.346], [0.99, 2.416, 3.126], [0.474, 0.788, 6.754], [9.632, 0.982, 13.904], [3.69, 2.89, 2.644], [8.492, 2.434, 2.868], [7.617, 6.642, 3.727], [10.713, 3.424, 13.647], [11.09, 3.744, 6.497], [10.507, 12.325, 0.24]]}}, "notes_on_the_results": {"why_null": "Values of youngs_modulus_gpa, bulk_modulus_gpa and shear_modulus_gpa that aren't known to be sound are left out."}, "run_times": ["melt and quench on a learned NEP in LAMMPS, and an anneal on PET-MAD-S 1.6, 6 runs (100 atoms): 974 to 1,105 s each on 4 vCPUs (AMD EPYC).", "r²SCAN+rVV10 relaxation in our DFT code, 6 runs (100 atoms): 102 to 392 s each on 8 vCPUs (AMD EPYC).", "r²SCAN optical spectrum and HSE06 levels in our DFT code, 6 runs (100 atoms): 128 to 212 s each on 16 vCPUs (AMD EPYC, Intel Xeon)."]}